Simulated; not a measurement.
{"formula": "La6RuRhIr2", "space_group": "R3", "property": "optical response and colour of a metal", "method": {"name": "r²SCAN", "program": "dft", "known_error": "In our tests on 21 metals, its reflectance near 633 nm missed the measured one by 4 percentage points in the median, but by 19 to 28 in copper, TiN and AuAl₂, and in an earlier test by 38 in VN."}, "notes": ["The spectrum is that of independent particles, without local fields or spin–orbit coupling. The free electrons' damping isn't calculated, but taken as 0.1 eV. The transitions between bands are smeared by 0.1 eV, and their lifetimes, which would smooth peaks and dips, are left out.", "A reflectance is a flat surface's at normal incidence, and the colour is that of its mirror reflection in daylight. They and ε are means over polarisations. The film is free-standing and has that mean ε, and the sunlight is AM1.5G. The sphere is far smaller than the wavelength, and a value for a range is a mean over photon energy. The dip is the lowest clear local minimum from 390 to 750 nm, and its place is only rough.", "r²SCAN misplaces the f levels of La, so the transitions from or to them are unreliable.", "The lowest plasmon is taken as the first energy at which ε₁ rises through zero with an ε₂ under 2, or under 5 if that zero is sharp. The strongest peak of energy loss can lie far higher. Over 8 eV ε₁ often grazes zero, so the plasmon can be many eV wide, and another zero could have counted. Its energy hasn't been tested against measurement."], "values": {"unscreened_plasma_energy_of_free_electrons_eV": 2.67, "least_unscreened_plasma_energy_over_polarisations_eV": 2.51, "polarisation_of_plasmon_and_onset": "along c", "lowest_plasmon_eV": 9.96, "interband_onset_eV": null, "reflectance_percent": {"450 nm": 52, "550 nm": 48, "633 nm": 48, "650 nm": 49}, "permittivity_at_633_nm": {"ε1": 4.9, "ε2": 19}, "dip_in_reflectance": {"wavelength_nm": 560, "reflectance_percent": 48}, "interband_ε2": {"0.5 eV": 41, "0.75 eV": 30, "1 eV": 26, "1.25 eV": 23, "1.5 eV": 23, "2 eV": 18, "3 eV": 16, "5 eV": 7.3}, "colour_CIELAB": {"L*": 75, "a*": 1, "b*": -3, "C*": 3}, "sunlight_absorbed_by_an_opaque_piece_percent": 48, "daylight_through_a_10_nm_film_percent": 24, "width_of_hyperbolic_range_eV": 0.0, "absorption_of_a_small_sphere_in_water_um2_per_um3": {"400 to 700 nm": 13, "700 to 1350 nm": 5.4}, "mean_interband_ε2_from_800_to_2500_nm": 28}, "structure": {"cell": {"a": 7.222, "c": 19.573}, "sites": [["La", "9b", -0.0029, 0.6621, 0], ["La", "9b", -0.0003, 0.33, 0.5015], ["Ru", "3a", 0, 0, 0.5882], ["Rh", "3a", 0, 0, 0.0863], ["Ir", "3a", 0, 0, 0.2483], ["Ir", "3a", 0, 0, 0.7503]], "relaxed_in": "r²SCAN", "starting_structure": "a calculated one from the Alexandria database"}, "ground_state": {"method": "r²SCAN", "program": "dft", "energy_above_hull_meV_per_atom": 36, "magnetic_order": "none"}, "notes_on_the_results": {"notes": ["The free electrons' plasma energy is 2.67 eV (2.5 across c and 3.0 along c). The plasmon is given for light polarised along c, where the crystal conducts best. That polarisation's ε₁ first rises through zero at 0.73 eV, but with an ε₂ of 23 that is too damped to count as a plasmon. The lowest zero that is sharp, or has little loss, is the plasmon at 9.96 eV.", "For light polarised along c, the ε₂ of the transitions between bands is already over 1 at 0.3 eV, the lowest energy that is looked at, so no onset is given. A clear window, in which it stays under 1 just above the plasmon, is looked for only where the plasmon lies under 5 eV.", "At 633 nm, depending on the polarisation, it reflects 45% across c and 54% along c, a contrast of 9 points.", "The absorption of a small sphere of it in water has no strong, clear peak between 0.5 and 5 eV, but rises to 73 μm² per μm³ by 5 eV. The sphere's plasmon needs ε₁ near −3.5 and a small ε₂.", "From 2.42 eV to 3.36 eV, ε₁ is negative for one polarisation and positive for another, and that is the widest of several such stretches. But to count as hyperbolic it has to be larger in size than ε₂ in both, and no such range is 0.05 eV wide. Within that stretch it comes nearest at 2.71 eV, where ε is 4.9 + 18i across c and −5.4 + 19i along c."]}, "run_times": {"this_property": ["r²SCAN single point with independent-particle optics (10 atoms, 6×6×6 k-mesh, 240 bands, k·p interpolation between the k-points): 4.2 min on 4 vCPUs (AMD EPYC)."]}}